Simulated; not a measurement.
{"formula": "RhTi2Se4", "space_group": "C2/m", "property": "relaxed structure and formation energy", "method": {"name": "r²SCAN", "program": "dft", "known_error": "On compounds other than oxides and halides in our tests, it missed measured formation enthalpies by 0.06 eV per atom and volumes by 1.6% on average. Its competing phases and elements may have used any of our builds. Put on one zero, their energies agreed within 0.13 meV per atom in nine of ten, but about one magnetic run in fifty ended in another state."}, "notes": ["A learned potential took the relaxation's first steps, and DFT finished it. No distortion of lower symmetry was looked for, except any that an order of spins or orbitals brings, so the crystal may be unstable against one.", "The hull is built from a list of measured and predicted phases of these elements, in the same method. Most of those were relaxed by a learned potential and then loosely by DFT, which in a few left the potential's cell as it was.", "In our tests the cohesive energies of 22 transition metals missed by 0.4 eV per atom on average, and a compound carries its elements' errors in proportion.", "The states at the Fermi level are averaged over about 0.1 eV.", "A label such as Se1 counts that element's sites, in the structure's order.", "The formation energy is relative to fcc Rh, ω-Ti (lower in r²SCAN than its usual form) and trigonal Se.", "Our list of phases has no other structure of this formula, so none was compared."], "structure": {"cell": {"a": 13.314, "b": 3.599, "c": 6.216, "beta": 116.39}, "sites": [["Rh", "2a", 0, 0, 0], ["Ti", "4i", 0.2543, 0, 0.2712], ["Se", "4i", 0.1171, 0, 0.4548], ["Se", "4i", 0.3723, 0, 0.035]], "relaxed_in": "r²SCAN", "before_relaxation": {"source": "a calculated one from the Alexandria database", "space_group": "C2/m", "cell": {"a": 13.407, "b": 3.608, "c": 6.207, "beta": 116.22}, "sites": [["Rh", "2a", 0, 0, 0], ["Ti", "4i", 0.2528, 0, 0.27], ["Se", "4i", 0.1167, 0, 0.4573], ["Se", "4i", 0.3729, 0, 0.0379]]}}, "values": {"formation_energy_eV_per_atom": -1.085, "energy_above_hull_meV_per_atom": 44, "cohesive_energy_eV_per_atom": 4.64, "band_gap_eV": 0.0, "states_at_fermi_level_per_eV_per_atom": 0.53, "unenhanced_sommerfeld_coefficient_mJ_per_K2_per_mol_of_atoms": 1.26, "density_g_per_cm3": 6.4, "volume_Å3_per_atom": 19.06, "magnetic_order": "none", "dimensions_of_bonding": 3, "is_polar": false, "nearest_neighbours_Å": {"Rh–Se": 2.55, "Ti–Se": 2.55}, "neighbours": {"Rh": "6 Se at 2.55 Å and 2 Ti at 3.04 Å [RhSe₆ octahedron]", "Ti": "6 Se (3 at 2.55, 1 at 2.58 and 2 at 2.62 Å), 1 Rh at 3.04 Å and 2 Ti at 3.41 Å [TiSe₆ octahedron, angles 87 to 96°]", "Se1": "3 Ti at 2.55 Å and 1 Rh at 2.55 Å", "Se2": "2 Rh at 2.55 Å and 3 Ti (1 at 2.58 and 2 at 2.62 Å)"}, "shortest_distances_of_other_pairs_Å": {"Rh–Rh": 3.6}, "lowest_mixture_of_other_formulas": [{"formula": "TiSe2", "space_group": "P-3m1", "share_of_atoms": 0.762, "formation_energy_eV_per_atom": -1.297, "structure_is_from": "the Materials Project"}, {"formula": "TiRh3", "space_group": "Pm-3m", "share_of_atoms": 0.127, "formation_energy_eV_per_atom": -0.671, "structure_is_from": "the Materials Project"}, {"formula": "Rh3Se4", "space_group": "C2/m", "share_of_atoms": 0.111, "formation_energy_eV_per_atom": -0.495, "structure_is_by_analogy": true}], "energy_above_that_mixture_meV_per_atom": 44}, "notes_on_the_results": {"notes": ["Through its 6 Se, Rh shares faces with 2 Ti, edges with 2 Rh, and corners with 12 Ti. Through its 6 Se, Ti shares a face with 1 Rh, edges with 6 Ti, and corners with 6 Rh.", "No lower state came from starting with parallel or opposed spins."]}, "run_times": {"relaxation_and_ground_state": ["The learned potential PET-MAD, first guess at the structure, which DFT may not use (7 atoms): 13 s on 4 vCPUs (AMD EPYC).", "r²SCAN single point, 6 runs (7 atoms): from 12 s (64 k-points, spin-polarised) to 25 s (648 k-points) on 4 vCPUs, summing to 1.8 min.", "r²SCAN single point, 8 runs (spin-polarised, light settings): from 8 s (7 atoms, 384 k-points) to 27 s (14 atoms, 200 k-points) on 16 vCPUs (AMD EPYC), summing to 2.2 min.", "r²SCAN relaxation (7 atoms, 288 k-points, 6 steps): 8 s on 16 vCPUs (AMD EPYC).", "r²SCAN single point with band energies (7 atoms, 384 k-points, bands at 414 k-points): 11 s on 16 vCPUs (AMD EPYC).", "Together these used 48 vCPU-minutes."]}}